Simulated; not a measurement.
{"formula": "Sc3MnGa2", "space_group": "Cmmm", "property": "magnetic ordering temperature, exchange couplings and magnons", "method": {"name": "r²SCAN linear response, with a classical Monte Carlo", "program": "The DFT code and UppASD 6.0.2"}, "notes": ["The spins are turned slightly, with all the electrons free to relax, and the energy is mapped on E = −Σ J e·e over pairs of unit vectors, so a positive J favours parallel spins.", "The Curie–Weiss temperature is much rougher than an ordering temperature, and can have the wrong sign where couplings compete.", "A coupling's neighbours are the number of such pairs that an atom of its first site has, on average.", "An element's sites are numbered as they come in the structure.", "The remaining notes are on the crystal's structure and ground state.", "r²SCAN can give a metal moments that are too large, or that the real one lacks, and can choose the wrong order."], "structure": {"cell": {"a": 4.703, "b": 14.221, "c": 3.395}, "sites": [["Sc", "2a", 0, 0, 0], ["Sc", "4i", 0, 0.3293, 0], ["Mn", "2c", 0.5, 0, 0.5], ["Ga", "4j", 0, 0.1585, 0.5]], "relaxed_in": "r²SCAN", "starting_structure": "a calculated one from the Alexandria database"}, "values": {"curie_temperature_K": 658, "mean_field_temperature_K": 899, "curie_weiss_temperature_K": 899, "model_keeps_the_order": true, "magnon_bandwidth_meV": 255, "spin_wave_stiffness_meV_Å2": 766, "exchange_stiffness_pJ_per_m": 7.9, "mean_spins_with_what_they_induce_μB": {"Mn": 2.94}, "chief_couplings": [{"pair": "Mn–Mn", "distance_Å": 3.4, "neighbours": 2, "J_meV": 62.7}, {"pair": "Mn–Mn", "distance_Å": 4.7, "neighbours": 2, "J_meV": 15.0}, {"pair": "Mn–Mn", "distance_Å": 5.8, "neighbours": 4, "J_meV": 3.7}, {"pair": "Mn–Mn", "distance_Å": 6.79, "neighbours": 2, "J_meV": 7.7}, {"pair": "Mn–Mn", "distance_Å": 8.22, "neighbours": 8, "J_meV": 1.7}, {"pair": "Mn–Mn", "distance_Å": 10.02, "neighbours": 4, "J_meV": 5.1}]}, "ground_state": {"method": "r²SCAN", "program": "dft", "energy_above_hull_meV_per_atom": 66, "magnetic_order": "ferromagnetic"}, "notes_on_the_results": {"notes": ["In this calculation it is a metal. The moments on Sc1 (0.21 μB) and Sc2 (0.28 μB) count as induced, and not as spins. Induced moments are by Hirshfeld's partitioning.", "All of one atom's couplings add up to: Mn +232 meV. The model fades them out between 12 and 24 Å, and each sum is of the faded ones, though the chief couplings are given whole.", "In the model this order is stable against every small turn, so no spiral, canting or other order lies lower.", "The magnons are from linear spin-wave theory without anisotropy. Their stiffness is the geometric mean of three principal values that run from 660 to 940 meV Å². The higher magnons would be broadened by the electrons' spin flips.", "The response is on a k-mesh of 768 points, with a smearing of 0.1 eV.", "A metal's distant couplings converge slowly. In our test on 142 metals of up to 16 atoms, by the force theorem, a k-mesh 1.5 times as fine, with the couplings faded out by 36 Å, changed the mean-field temperature by a median 1%. It changed those stiffnesses and magnon speeds that we would give as values by a median 3%, and one in ten by over 14%, and it reversed the order's stability against small turns in 9 of the metals."]}, "run_times": {"this_property": ["r²SCAN single point (6 atoms, 120 k-points, spin-polarised, light settings): 11 s on 4 vCPUs (Intel Xeon).", "r²SCAN single point with exchange couplings (6 atoms, 768 k-points, spin-polarised): 12 min on 4 vCPUs (Intel Xeon).", "UppASD, classical Heisenberg Monte Carlo temperature scan with the model's ground state and spin waves (1 spin and 253 couplings per cell, supercells of some thousands of spins): 4.4 min on 2 vCPUs (AMD EPYC).", "Together these used 56 vCPU-minutes."]}}